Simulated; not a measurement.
{"formula": "Hg2P3Cl", "space_group": "C2/c", "property": "phonon spectrum", "method": {"name": "harmonic phonons by finite displacements in r²SCAN", "program": "The DFT code for the forces and phonopy 4.13 for the interpolation, with our own scripts for the force constants and sums", "known_error": "In our tests of r²SCAN on insulators without moments, the highest optical frequency at Γ, without any longitudinal shift, was typically 1.3% from the measured one (91 crystals) and the entropy at 298 K 1.2% (62), with nine in ten within about 6 and 4%, but one soft polar mode was 30% too low."}, "notes": ["The force constants are from frozen waves at 6 distinct wavevectors, on a superlattice that is at least 11 Å across.", "The LO–TO splitting is from Born charges and ε∞ found by perturbation theory with r²SCAN.", "The sums over the modes are given whether or not the crystal survives to each temperature, and leave out anharmonicity and thermal expansion.", "An instability between the calculated wavevectors could be missed, as could a weak one to a uniform strain.", "The Debye temperature is that of a Debye spectrum with the same mean frequency, and can lie far from the usual one, which rests on the sound waves.", "The dispersion's lines are in the reciprocal axes of the conventional cell, and run from Γ up to the wave that doubles the primitive cell. A point with * is interpolated, which is least sure for the lowest branches, and can make a real mode imaginary. At ζ = 0 the longitudinal modes have their shift for that direction.", "Wavevectors q are in the reciprocal axes of the conventional cell.", "The values leave out spin–orbit coupling.", "The remaining notes are on the crystal's structure and ground state.", "The gap in r²SCAN is typically 20 to 30% too narrow, by our tests."], "values": {"has_imaginary_modes": false, "highest_frequency_cm-1": 471, "optical_frequencies_at_gamma_cm-1": [34, 40, 48, 49, 49, 54, 62, 72, 72, 87, 90, 102, 113, 115, 123, 124, 150, 169, 203, 259, 290, 303, 314, 325, 331, 335, 348, 421, 427, 439, 450, 454, 462], "frequencies_at_zone_boundary_cm-1": {"q = (1, 0, 0)": [20, 38, 39, 45, 46, 47, 69, 70, 76, 82, 82, 88, 88, 113, 116, 138, 138, 140, 151, 153, 162, 171, 238, 268, 291, 311, 311, 337, 353, 356, 426, 431, 442, 457, 458, 471], "q = (1/2, 1/2, 1/2)": [27, 37, 39, 41, 42, 51, 52, 59, 64, 75, 80, 81, 91, 99, 115, 120, 137, 144, 148, 154, 160, 170, 268, 276, 291, 294, 326, 329, 348, 355, 426, 427, 445, 453, 459, 459], "q = (1/2, 1/2, 0)": [30, 34, 39, 40, 42, 44, 47, 57, 62, 79, 79, 82, 85, 106, 111, 119, 121, 143, 150, 156, 164, 189, 245, 284, 300, 303, 322, 331, 346, 356, 423, 427, 442, 456, 460, 461], "q = (0, 0, 1/2)": [32, 32, 37, 37, 40, 40, 52, 52, 57, 57, 77, 77, 92, 92, 110, 110, 119, 119, 159, 159, 162, 162, 285, 285, 295, 295, 329, 329, 345, 345, 426, 426, 444, 444, 457, 457], "q = (1, 0, 1/2)": [32, 32, 41, 41, 47, 47, 70, 70, 77, 77, 85, 85, 99, 99, 138, 138, 142, 142, 145, 145, 160, 160, 268, 268, 280, 280, 329, 329, 355, 355, 428, 428, 451, 451, 462, 462]}, "dispersion_cm-1": {"(ζ, 0, 0)": {"ζ = 0": [0, 0, 0, 34, 40, 48, 49, 50, 54, 62, 72, 75, 87, 90, 113, 115, 116, 124, 142, 152, 169, 203, 259, 291, 303, 314, 325, 331, 336, 348, 421, 427, 440, 450, 454, 462], "ζ = 1/2*": [32, 33, 36, 39, 44, 52, 58, 63, 67, 73, 81, 82, 85, 89, 116, 128, 130, 136, 143, 150, 164, 190, 248, 280, 301, 303, 324, 331, 348, 353, 423, 429, 441, 456, 460, 461], "ζ = 1": [20, 38, 39, 45, 46, 47, 69, 70, 76, 82, 82, 88, 88, 113, 116, 138, 138, 140, 151, 153, 162, 171, 238, 268, 291, 311, 311, 337, 353, 356, 426, 431, 442, 457, 458, 471]}, "(0, ζ, 0)": {"ζ = 0": [0, 0, 0, 34, 40, 48, 49, 49, 54, 63, 72, 72, 87, 90, 102, 115, 123, 124, 143, 150, 169, 203, 259, 290, 304, 314, 325, 331, 335, 348, 421, 427, 439, 450, 454, 462], "ζ = 1/2*": [27, 31, 38, 40, 47, 53, 58, 64, 64, 70, 75, 82, 83, 92, 111, 124, 129, 132, 150, 153, 164, 189, 248, 279, 299, 311, 316, 334, 345, 353, 423, 430, 439, 456, 460, 462], "ζ = 1": [20, 38, 39, 45, 46, 47, 69, 70, 76, 82, 82, 88, 88, 113, 116, 138, 138, 140, 151, 153, 162, 171, 238, 268, 291, 311, 311, 337, 353, 356, 426, 431, 442, 457, 458, 471]}, "(0, 0, ζ)": {"ζ = 0": [0, 0, 0, 34, 40, 48, 49, 49, 54, 62, 72, 87, 90, 98, 105, 113, 115, 124, 125, 151, 169, 203, 259, 290, 303, 314, 325, 331, 336, 348, 421, 427, 440, 450, 454, 462], "ζ = 1/4*": [21, 21, 31, 34, 40, 44, 50, 51, 53, 62, 73, 84, 90, 96, 108, 111, 117, 121, 134, 154, 166, 190, 267, 291, 300, 304, 327, 330, 340, 347, 423, 427, 441, 448, 455, 461], "ζ = 1/2": [32, 32, 37, 37, 40, 40, 52, 52, 57, 57, 77, 77, 92, 92, 110, 110, 119, 119, 159, 159, 162, 162, 285, 285, 295, 295, 329, 329, 345, 345, 426, 426, 444, 444, 457, 457]}}, "density_of_states": {"bin_width_cm-1": 25, "percent_of_modes": [1, 16, 11, 11, 6, 9, 7, 2, 0, 1, 2, 6, 4, 6, 3, 0, 2, 7, 8]}, "mean_frequency_cm-1": 198, "mean_frequency_by_element_cm-1": {"Hg": 68, "P": 312, "Cl": 115}, "debye_temperature_of_the_mean_frequency_K": 380, "widest_gap_cm-1": 64, "branch_groups": [{"branches": 22, "range_cm-1": [0, 203], "kinetic_energy_percent": {"Hg": 52, "Cl": 27, "P": 20}}, {"branches": 8, "range_cm-1": [238, 357], "kinetic_energy_percent": {"P": 94}}, {"branches": 2, "range_cm-1": [421, 431], "kinetic_energy_percent": {"P": 99}}, {"branches": 4, "range_cm-1": [438, 471], "kinetic_energy_percent": {"P": 100}}], "zero_point_energy_meV_per_atom": 36.8, "vibrational_free_energy_meV_per_atom": {"50 K": 35, "100 K": 30, "200 K": 7, "298 K": -25, "600 K": -166, "1000 K": -411}, "vibrational_entropy_J_per_K_mol_atoms": {"50 K": 7.0, "100 K": 15.2, "200 K": 27.3, "298 K": 35.9, "600 K": 52.3, "1000 K": 64.8}, "isochoric_heat_capacity_J_per_K_mol_atoms": {"50 K": 9.3, "100 K": 14.6, "200 K": 20.2, "298 K": 22.4, "600 K": 24.2, "1000 K": 24.7}, "isochoric_specific_heat_at_298_K_J_per_g_K": 0.254, "mean_on_site_force_constant_N_per_m": {"Hg": 92, "P": 204, "Cl": 30}, "rms_displacement_along_one_axis_at_298_K_Å": {"Hg": 0.13, "P": 0.094, "Cl": 0.147}, "rms_displacement_along_one_axis_at_0_K_Å": {"Hg": 0.041, "P": 0.048, "Cl": 0.067}, "rms_displacement_by_axis_at_298_K_Å": {"Hg": {"a": 0.121, "b": 0.118, "c": 0.142}, "P": {"a": 0.095, "b": 0.096, "c": 0.092}, "Cl": {"a": 0.122, "b": 0.117, "c": 0.189}}}, "structure": {"cell": {"a": 7.902, "b": 8.888, "c": 7.697, "beta": 97.99}, "sites": [["Hg", "8f", 0.2238, 0.1352, 0.1673], ["P", "4e", 0, 0.306, 0.25], ["P", "8f", 0.117, 0.4426, 0.4736], ["Cl", "4e", 0, 0.8722, 0.25]], "relaxed_in": "r²SCAN", "starting_structure": "a calculated one from the Materials Project"}, "ground_state": {"method": "r²SCAN", "program": "dft", "energy_above_hull_meV_per_atom": 0, "magnetic_order": "none"}, "notes_on_the_results": {"notes": ["The optical frequencies at Γ are without the shift of the longitudinal modes, which takes none above the highest.", "The zone's boundary is listed only where a wave doubles the cell. The softest mode there has 88% of its kinetic energy on Hg. Hg moves furthest."]}, "run_times": {"this_property": ["r²SCAN single point (12 atoms, 128 k-points): 18 s on 4 vCPUs (AMD EPYC).", "r²SCAN single point, 84 runs: from 8 s (12 atoms, 128 k-points) to 40 s (24 atoms, 64 k-points) on 16 vCPUs, summing to 32 min.", "r²SCAN DFPT permittivity and Born charges with their ground state (12 atoms, 60 k-points, further k-points of its own for the field's response): 44 s on 16 vCPUs (AMD EPYC).", "phonopy, phonon spectrum and thermal properties from given force constants (12 atoms): 4 s on 4 vCPUs (AMD EPYC).", "phonopy, phonon density of states from given force constants (12 atoms): 3 s on 4 vCPUs (AMD EPYC).", "phonopy, phonon dispersion from given force constants (12 atoms): 2 s on 4 vCPUs (AMD EPYC).", "Together these used 8.9 vCPU-hours."]}}